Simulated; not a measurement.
{"material": "Zr5Sn3N", "space_group": "P6_3/mcm (193)", "method": "Plane-wave PAW DFT in our DFT code, on a perfect, fully ordered crystal, which may really be disordered, or stable only at another pressure or temperature. The main method, r²SCAN, relaxed it at 0 K within its space group, and searched its primitive cell for a lower electronic or magnetic state. Its Fermi surface is in r²SCAN, PBEsol, LAK (the meta-GGA of Lebeda, Aschebrock and Kümmel), HSE06 and r²SCAN with spin–orbit coupling, all from that structure and any moments, with no further search. Spin–orbit coupling is left out unless it's named. The interpolated bands were cut into sheets at a row of energies, for a thermal mean at 295 K, and Chambers's formula was summed over the electrons' semiclassical orbits on them, without magnetic breakdown. Except in any section on phonons, the scattering isn't calculated. Every state is assumed to have either the same mean free path λ or the same relaxation time, whose size then cancels from the weak-field Hall coefficient. In r²SCAN, PBEsol, LAK, HSE06 and r²SCAN with spin–orbit coupling the sheets are the program's coarser ones, since the run with the usual ones failed. The Hall tensors for assumed scattering in r²SCAN, PBEsol, LAK, HSE06 and r²SCAN with spin–orbit coupling, at 295 K, and any bands' parts of them, come instead from further runs, in which our own code summed the weak-field limit of Chambers's formula over the sheets' triangles, with no orbits. Those sheets were cut at the usual accuracy, though in LAK, HSE06 and r²SCAN with spin–orbit coupling without the program's optional refinement. In PBEsol that sum took a denser row of energies, since its terms change sharply with energy.", "definitions": "The Hall tensor R is that of E = (R B) × J, and is negative for electrons. Its mean is a third of its trace. The Hall density is 1/|eR|, from that mean, and counts the carriers only for a single round pocket. ρλ is the resistivity times an equal path, and its mean is that of the mean conductivity. The Hall mobility is the size of the mean R over the mean resistivity, so in an anisotropic metal it mixes directions. It's left out where the anisotropy is extreme, or puts it above the mobility for every choice of axes. The ballistic conductance is per area of the named plane. x lies along a, y in the plane of a and b, and z at right angles to both.", "tests": "Our tests, as shares of a Hall tensor's largest component (or of 0.5e-10 m³/C, if that is more), for assumed scattering: in the main method, finer meshes and sheets moved about 4,000 metals' tensors at 0 K by a median 0.3%, about one in 100 by over 10%, and the worst by 56%. Our own sum over the triangles stands in for the orbits where the usual sheets failed, where ρλ differs over tenfold between directions, or where the tensors at 0 and 295 K lie very far apart. In PBEsol, VASP with BoltzTraP2 repeated 131 cells of up to 8 atoms within a median 2.5% for equal paths and 5% for equal times, though a tenth were over about 20% off, and the worst 73%. The finer settings moved the mean transverse magnetoresistance at 100 T nm by a median 0.3% of itself and up to 20%, where it's over 0.001%. HSE06's k-mesh is twice as coarse as the others', and neither it nor the phonons' meshes were tested.", "lab_check": "Our Hall coefficients missed their lab check, which was fixed beforehand for equal paths. In 15 nonmagnetic compounds at room temperature, two of them silicides and none an aluminide, the main method's differed from the measured ones by a median 59%, with one sign wrong, and 5 of 14 elements' signs were wrong too. For equal times the compounds' differed by 57%, with no sign wrong. With the phonons' own scattering they differed by 39%, with no sign wrong, in the 14 that gave a value. Most of the measurements are of films or were read off figures, and three doubtful ones were left out. Other studies of three of our worst misses, which we looked for only afterwards, differ from those used by up to tenfold and lie nearer to ours, so these figures may overstate our errors up to twofold.", "series": ["Crystals in P6_3/mcm with 6 Sn, 4+6 Zr and 2 X in the primitive cell: Hall coefficients"], "doubts": ["Some of these results are doubtful; see the notes after them."], "with_the_phonons'_scattering": "Its phonons weren't calculated, so its stability is unchecked too.", "Hall_coefficient_at_295_K_for_assumed_scattering_1e-10_m3_C": {"r²SCAN": {"equal_mean_free_paths": {"field along a": 4.66, "field along c": 10.7, "mean": 6.67}, "equal_relaxation_times": {"field along a": 0.709, "field along c": 8.61, "mean": 3.34}}, "PBEsol": {"equal_mean_free_paths": {"field along a": 5.07, "field along c": 6.39, "mean": 5.51}, "equal_relaxation_times": {"field along a": 1.28, "field along c": 0.581, "mean": 1.05}}, "LAK": {"equal_mean_free_paths": {"field along a": 4.25, "field along c": 12.3, "mean": 6.93}, "equal_relaxation_times": {"field along a": 0.557, "field along c": 10.7, "mean": 3.93}}, "HSE06": {"equal_mean_free_paths": {"field along a": 4.61, "field along c": 11.3, "mean": 6.82}, "equal_relaxation_times": {"field along a": 0.518, "field along c": 8.79, "mean": 3.28}}, "r²SCAN with spin–orbit coupling": {"equal_mean_free_paths": {"field along a": 4.45, "field along c": 10.9, "mean": 6.6}, "equal_relaxation_times": {"field along a": 0.175, "field along c": 7.91, "mean": 2.75}}}, "its_mean_for_equal_paths": {"sign": "All 5 methods with a value have it positive, though they share that assumption.", "range_across_methods_1e-10_m3_C": 1.42, "as_percent_of_their_mean_size": 22.0}, "from_that_mean": {"r²SCAN": {"sign": "as of holes", "Hall_density_1e22_per_cm3": 0.936, "Hall_density_per_atom": 0.186, "Hall_mobility_for_each_nm_of_path_cm2_V_s": 2.61}, "PBEsol": {"sign": "as of holes", "Hall_density_1e22_per_cm3": 1.13, "Hall_density_per_atom": 0.225, "Hall_mobility_for_each_nm_of_path_cm2_V_s": 2.2}, "LAK": {"sign": "as of holes", "Hall_density_1e22_per_cm3": 0.901, "Hall_density_per_atom": 0.179, "Hall_mobility_for_each_nm_of_path_cm2_V_s": 2.68}, "HSE06": {"sign": "as of holes", "Hall_density_1e22_per_cm3": 0.915, "Hall_density_per_atom": 0.182, "Hall_mobility_for_each_nm_of_path_cm2_V_s": 2.61}, "r²SCAN with spin–orbit coupling": {"sign": "as of holes", "Hall_density_1e22_per_cm3": 0.946, "Hall_density_per_atom": 0.188, "Hall_mobility_for_each_nm_of_path_cm2_V_s": 2.53}}, "by_band_in_r²SCAN_for_equal_paths": {"about": "The bands near the Fermi level, upwards in energy, but for those with next to no part. Two that a screw axis sticks together on a face of the zone count as one.", "bands": [{"percent_of_the_conductivity": 20.0, "part_of_the_mean_Hall_coefficient_1e-10_m3_C": 8.15}, {"percent_of_the_conductivity": 75.3, "part_of_the_mean_Hall_coefficient_1e-10_m3_C": 1.1}, {"percent_of_the_conductivity": 4.7, "part_of_the_mean_Hall_coefficient_1e-10_m3_C": -2.58}]}, "magnetoresistance": {"about": "The rise of the resistivity in a field, in % and to no finer than 0.001, for equal paths. It depends only on the field times the path. A mean is over fields and currents along x, y and z. These values have no lab check.", "transverse_mean": {"r²SCAN": {"100 T nm": 4.6, "1000 T nm": 120.0}, "PBEsol": {"100 T nm": 4.8, "1000 T nm": 120.0}, "LAK": {"100 T nm": 4.3, "1000 T nm": 110.0}, "HSE06": {"100 T nm": 4.2, "1000 T nm": 110.0}, "r²SCAN with spin–orbit coupling": {"100 T nm": 4.3, "1000 T nm": 110.0}}, "longitudinal_mean": {"r²SCAN": {"100 T nm": 1.8, "1000 T nm": 24.0}, "PBEsol": {"100 T nm": 2.0, "1000 T nm": 26.0}, "LAK": {"100 T nm": 1.7, "1000 T nm": 23.0}, "HSE06": {"100 T nm": 1.7, "1000 T nm": 23.0}, "r²SCAN with spin–orbit coupling": {"100 T nm": 1.6, "1000 T nm": 22.0}}, "in_r²SCAN_at_100_T_nm": {"field along x": {"current along x": 2.3, "current along y": 5.1, "current along z": 3.3}, "field along y": {"current along x": 5.1, "current along y": 2.3, "current along z": 3.3}, "field along z": {"current along x": 5.3, "current along y": 5.3, "current along z": 0.9}}}, "Fermi_surface": {"r²SCAN": {"rho_lambda_1e-16_ohm_m2": {"along a": 32.3, "along c": 18.1, "mean": 25.6}, "mean_speed_1e5_m_s": 3.27, "ballistic_conductance_1e15_S_m2": {"(0001)": 0.354, "(10-10)": 0.241, "(11-20)": 0.244, "(10-11)": 0.328}}, "PBEsol": {"rho_lambda_1e-16_ohm_m2": {"along a": 31.4, "along c": 17.8, "mean": 25.0}, "mean_speed_1e5_m_s": 3.13, "ballistic_conductance_1e15_S_m2": {"(0001)": 0.359, "(10-10)": 0.247, "(11-20)": 0.251, "(10-11)": 0.335}}, "LAK": {"rho_lambda_1e-16_ohm_m2": {"along a": 32.9, "along c": 18.0, "mean": 25.8}, "mean_speed_1e5_m_s": 3.33, "ballistic_conductance_1e15_S_m2": {"(0001)": 0.355, "(10-10)": 0.239, "(11-20)": 0.241, "(10-11)": 0.326}}, "HSE06": {"rho_lambda_1e-16_ohm_m2": {"along a": 32.9, "along c": 18.6, "mean": 26.2}, "mean_speed_1e5_m_s": 3.81, "ballistic_conductance_1e15_S_m2": {"(0001)": 0.346, "(10-10)": 0.237, "(11-20)": 0.239, "(10-11)": 0.32}}, "r²SCAN with spin–orbit coupling": {"rho_lambda_1e-16_ohm_m2": {"along a": 32.9, "along c": 18.4, "mean": 26.1}, "mean_speed_1e5_m_s": 3.22, "ballistic_conductance_1e15_S_m2": {"(0001)": 0.347, "(10-10)": 0.237, "(11-20)": 0.239, "(10-11)": 0.322}}}, "at_0_K": {"Hall_coefficient_1e-10_m3_C": {"r²SCAN": {"equal_mean_free_paths": {"field along a": 3.44, "field along c": 15.7, "mean": 7.52}, "equal_relaxation_times": {"field along a": -1.01, "field along c": 12.8, "mean": 3.6}}}, "largest_change_of_a_component_with_finer_meshes_and_sheets_in_r²SCAN": {"equal_mean_free_paths": {"1e-10_m3_C": 0.083, "percent_of_the_largest_component": 0.5}, "equal_relaxation_times": {"1e-10_m3_C": 0.08, "percent_of_the_largest_component": 0.6}}}, "copper_calculated_likewise": {"Hall_coefficient_at_295_K_1e-10_m3_C": {"with_the_phonons'_scattering": {"r²SCAN": -0.399, "PBEsol": -0.389, "RPBE": -0.477}, "equal_mean_free_paths": {"r²SCAN": -0.357, "PBEsol": -0.358, "LAK": -0.35, "HSE06": -0.375}, "equal_relaxation_times": {"r²SCAN": -0.452, "PBEsol": -0.453, "LAK": -0.444, "HSE06": -0.472}}, "transverse_magnetoresistance_at_100_T_nm_percent": {"r²SCAN": 0.027, "PBEsol": 0.027, "LAK": 0.027, "HSE06": 0.028}}, "structure_in_r²SCAN": {"conventional_cell": {"lengths_A": [8.4504, 8.4504, 5.7826], "angles_deg": [90.0, 90.0, 120.0]}, "primitive_vectors_A": [[8.4504, 0.0, 0.0], [-4.2252, 7.3183, 0.0], [0.0, 0.0, 5.7826]], "fractional_sites": [["Zr", 0.3333, 0.6667, 0.0], ["Zr", 0.6667, 0.3333, 0.5], ["Zr", 0.6667, 0.3333, 0.0], ["Zr", 0.3333, 0.6667, 0.5], ["Zr", 0.2206, 0.0, 0.25], ["Zr", 0.0, 0.2206, 0.25], ["Zr", 0.7794, 0.7794, 0.25], ["Zr", 0.7794, 0.0, 0.75], ["Zr", 0.0, 0.7794, 0.75], ["Zr", 0.2206, 0.2206, 0.75], ["Sn", 0.5946, 0.0, 0.25], ["Sn", 0.0, 0.5946, 0.25], ["Sn", 0.4054, 0.4054, 0.25], ["Sn", 0.4054, 0.0, 0.75], ["Sn", 0.0, 0.4054, 0.75], ["Sn", 0.5946, 0.5946, 0.75], ["N", 0.0, 0.0, 0.0], ["N", 0.0, 0.0, 0.5]]}, "notes_on_the_results": {"doubts": ["In HSE06 the program warned of a possible lower state, with a gap or unpaired spins, though true metals can get that warning too. None was searched for."]}, "run_times": ["r²SCAN relaxation of the crystal, with a search for lower electronic states, in our DFT code (18 atoms): 188 s on 32 vCPUs (Intel Xeon).", "r²SCAN Fermi sheets at 295 K, with their orbits in a magnetic field, in our DFT code, in which at least one calculation stopped for want of memory: 62 s on 16 vCPUs (AMD EPYC).", "r²SCAN Fermi sheets at 295 K, with their orbits in a magnetic field, in our DFT code (18 atoms): 122 s on 16 vCPUs (Intel Xeon).", "r²SCAN Fermi sheets at 0 K, with their orbits in a magnetic field, in our DFT code, 2 runs (18 atoms): 77 to 134 s each on 16 vCPUs (AMD EPYC).", "PBEsol Fermi sheets at 295 K, with their orbits in a magnetic field, in our DFT code, in which at least one calculation stopped for want of memory: 61 s on 16 vCPUs (AMD EPYC).", "PBEsol Fermi sheets at 295 K, with their orbits in a magnetic field, in our DFT code (18 atoms): 85 s on 16 vCPUs (AMD EPYC 9755).", "LAK Fermi sheets at 295 K, with their orbits in a magnetic field, in our DFT code, in which at least one calculation stopped for want of memory: 90 s on 16 vCPUs (AMD EPYC).", "LAK Fermi sheets at 295 K, with their orbits in a magnetic field, in our DFT code (18 atoms): 37 s on 16 vCPUs (AMD EPYC).", "HSE06 Fermi sheets at 295 K, with their orbits in a magnetic field, in our DFT code, in which at least one calculation stopped for want of memory: 287 s on 16 vCPUs (AMD EPYC).", "HSE06 Fermi sheets at 295 K, with their orbits in a magnetic field, in our DFT code (18 atoms): 133 s on 16 vCPUs (Intel Xeon).", "r²SCAN with spin–orbit coupling Fermi sheets at 295 K, with their orbits in a magnetic field, in our DFT code, in which at least one calculation stopped for want of memory: 381 s on 16 vCPUs (Intel Xeon).", "r²SCAN with spin–orbit coupling Fermi sheets at 295 K, with their orbits in a magnetic field, in our DFT code (18 atoms): 279 s on 16 vCPUs (Intel Xeon).", "r²SCAN Fermi sheets at 295 K, for the sum over their triangles, in our DFT code (18 atoms): 815 s on 16 vCPUs (Intel Xeon).", "PBEsol Fermi sheets at 295 K, for the sum over their triangles, in our DFT code, 3 runs (18 atoms): 32 to 746 s each on 16 vCPUs (AMD EPYC, Intel Xeon).", "LAK Fermi sheets at 295 K, for the sum over their triangles, in our DFT code (18 atoms): 96 s on 16 vCPUs (Intel Xeon).", "HSE06 Fermi sheets at 295 K, for the sum over their triangles, in our DFT code (18 atoms): 437 s on 16 vCPUs (Intel Xeon).", "r²SCAN with spin–orbit coupling Fermi sheets at 295 K, for the sum over their triangles, in our DFT code (18 atoms): 208 s on 16 vCPUs (Intel Xeon)."]}